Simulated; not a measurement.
{"series": "On oxides, a metal atom takes 2 acac", "what_changes": "the surface", "about": "These values are gathered from the members' own records, and the series may have further members that aren't given here. A pair of members is compared in the methods that have both. The methods disagree on it if two put it in opposite orders, each by more than any stated margin, and it's otherwise too close to tell if one is within that margin. Signs are counted likewise. A percentage is null where the mean size is within the margin. Agreement between methods doesn't show that they're right.", "quantities": [{"quantity": "the energy to take up the last ligand from its acid, in eV", "methods_and_checks": ["A model of a step in thermal atomic layer etching. Materials and reagents are varied systematically, so this pair needn't be a known or workable etch. Each value is the energy of its equation's right side less the left, so a large positive one is a very unfavourable step. What isn't in square brackets is a gas. Each gas is the one written molecule, though some would condense or form dimers, as those of Al and Ga do strongly. Plane-wave PAW DFT, with no zero-point terms. Learned potentials proposed the structures, r²SCAN+rVV10 converged them, and any other method is a single point on those. RPBE has no dispersion term, so can put a state that dispersion binds, as it does a large adsorbed molecule, far too high. This sort missed our check against whether acetylacetone etches oxide powders continuously, a little or not at all, which tests only an order. Over 9 cases, the energy of an atom's whole removal from one flat face in r²SCAN+rVV10 put 7 of 20 like pairs (35%) in the measured order, where the mark was 75% and chance gives 50%. So these energies alone don't tell which oxides an acid etches. No other acid was tested. Split afterwards, 4 of 6 pairs of one valence were right, but only 3 of the other 14. The likely reason is that these energies lack the entropy of the gas that is used up, and so favour a metal that takes more ligands. With two or more ligands on the atom, one search alone can miss a far lower form. "], "members": [{"member": "amorphous SiO₂ with 1.4 free OH per nm²", "note": "No reliable value was found."}, {"member": "bare CaO(100)", "note": "[Ca with 1 acac, 1 H] + Hacac → [Ca with 2 acac, 2 H]. acac is acetylacetonate.", "r²SCAN+rVV10": -2.17, "HSE06-D3(BJ)": -2.21, "rev-vdW-DF2": -1.88, "RPBE": -0.96, "ωB97M-V": -2.23}, {"member": "bare CoO(100)", "note": "[Co with 1 acac, 1 H] + Hacac → [Co with 2 acac, 2 H]. With 2 acac, a form with a ligand on a neighbouring atom may lie lower. acac is acetylacetonate. HSE06-D3(BJ) and rev-vdW-DF2 are less sure here. Its own record lists a doubt.", "r²SCAN+rVV10": -1.65, "HSE06-D3(BJ)": -1.35, "rev-vdW-DF2": -1.45}, {"member": "bare Cr₂O₃(01-12)", "note": "[Cr with 1 acac, 1 H] + Hacac → [Cr with 2 acac, 2 H]. With 2 acac, 1 of the surface's own O has changed site. That state's energy includes this, on which the methods can differ much. acac is acetylacetonate. By a learned potential, the surface with 2 acac on its Cr atom and 2 H on its O atoms is metastable by about 0.7 eV. Its own record lists a doubt.", "r²SCAN+rVV10": -2.06, "HSE06-D3(BJ)": -1.79, "rev-vdW-DF2": -1.69}, {"member": "bare CuO(111)", "note": "[Cu with 1 acac, 1 H] + Hacac → [Cu with 2 acac, 2 H]. With 2 acac, 1 of the surface's own O has changed site. That state's energy includes this, on which the methods can differ much. acac is acetylacetonate. By a learned potential, the surface with 2 acac on its Cu atom and 2 H on its O atoms is metastable by about 0.3 eV. RPBE and rev-vdW-DF2 are less sure here. Its own record lists a doubt.", "r²SCAN+rVV10": -1.38, "HSE06-D3(BJ)": -1.16, "rev-vdW-DF2": -0.8}, {"member": "bare MgO(100)", "note": "[Mg with 1 acac, 1 H] + Hacac → [Mg with 2 acac, 2 H]. With 2 acac, the Mg atom has moved 2.9 Å from its site, and is already partly removed. acac is acetylacetonate. By a learned potential, the surface with 2 acac on its Mg atom and 2 H on its O atoms is metastable by about 0.2 eV.", "r²SCAN+rVV10": -1.39, "HSE06-D3(BJ)": -1.41, "rev-vdW-DF2": -1.11, "RPBE": 0.02, "ωB97M-V": -1.43}, {"member": "bare MnO(100)", "note": "[Mn with 1 acac, 1 H] + Hacac → [Mn with 2 acac, 2 H]. With 2 acac, the Mn atom has moved 3.0 Å from its site, and is already partly removed. acac is acetylacetonate. HSE06-D3(BJ) is less sure here. Its own record lists a doubt.", "r²SCAN+rVV10": -1.57, "HSE06-D3(BJ)": -1.65, "rev-vdW-DF2": -1.38, "RPBE": -0.09}, {"member": "bare NiO(100)", "note": "[Ni with 1 acac, 1 H] + Hacac → [Ni with 2 acac, 2 H]. With 2 acac, the Ni atom has moved 2.9 Å from its site, and is already partly removed. acac is acetylacetonate. HSE06-D3(BJ) is less sure here.", "r²SCAN+rVV10": -1.59, "HSE06-D3(BJ)": -1.42, "rev-vdW-DF2": -1.39, "ωB97M-V": -1.42}, {"member": "bare amorphous Al₂O₃", "note": "[Al with 1 acac, 1 H] + Hacac → [Al with 2 acac, 2 H]. acac is acetylacetonate. By a learned potential, the surface with 2 acac on its Al atom and 2 H on its O atoms is metastable by about 0.5 eV. Its own record lists a doubt.", "r²SCAN+rVV10": -2.1, "HSE06-D3(BJ)": -2.08, "rev-vdW-DF2": -1.64, "RPBE": -0.36, "ωB97M-V": -2.13}, {"member": "bare amorphous HfO₂", "note": "[Hf with 1 acac, 1 H] + Hacac → [Hf with 2 acac, 2 H]. acac is acetylacetonate. By a learned potential, the surface with 2 acac on its Hf atom and 2 H on its O atoms is metastable by about 0.7 eV. Its own record lists a doubt.", "r²SCAN+rVV10": -1.61, "HSE06-D3(BJ)": -1.61, "rev-vdW-DF2": -1.2, "RPBE": 0.51, "ωB97M-V": -1.78}, {"member": "bare anatase TiO₂(101)", "note": "[Ti with 1 acac, 1 H] + Hacac → [Ti with 2 acac, 2 H]. With 2 acac, 1 of the surface's own O has changed site. That state's energy includes this, on which the methods can differ much. acac is acetylacetonate.", "r²SCAN+rVV10": -1.36, "HSE06-D3(BJ)": -1.35, "rev-vdW-DF2": -1.05, "ωB97M-V": -1.4}, {"member": "bare bixbyite In₂O₃(111)", "note": "[In with 1 acac, 1 H] + Hacac → [In with 2 acac, 2 H]. With 1 acac, a ligand is mainly bonded to a neighbouring In atom. With 2 acac, 1 of the surface's own O has changed site. That state's energy includes this, on which the methods can differ much. acac is acetylacetonate. By a learned potential, the surface with 2 acac on its In atom and 2 H on its O atoms is metastable by about 1.1 eV.", "r²SCAN+rVV10": -1.39, "HSE06-D3(BJ)": -1.33, "rev-vdW-DF2": -0.85, "RPBE": 0.55, "ωB97M-V": -1.52}, {"member": "bare bixbyite Sc₂O₃(111)", "note": "[Sc with 1 acac, 1 H] + Hacac → [Sc with 2 acac, 2 H]. With 1 acac, 1 of the surface's own O has changed site. That state's energy includes this, on which the methods can differ much. With 2 acac, 1 of the surface's own O has changed site. That state's energy includes this, on which the methods can differ much. With 2 acac, a ligand is mainly bonded to a neighbouring Sc atom. acac is acetylacetonate. By a learned potential, the surface with 2 acac on its Sc atom and 2 H on its O atoms is metastable by about 0.6 eV.", "r²SCAN+rVV10": -1.9, "HSE06-D3(BJ)": -2.03, "rev-vdW-DF2": -1.47, "RPBE": 0.0, "ωB97M-V": -2.06}, {"member": "bare bixbyite Y₂O₃(111)", "note": "[Y with 1 acac, 1 H] + Hacac → [Y with 2 acac, 2 H]. With 2 acac, 1 of the surface's own O has changed site. That state's energy includes this, on which the methods can differ much. acac is acetylacetonate. By a learned potential, the surface with 2 acac on its Y atom and 2 H on its O atoms is metastable by about 0.6 eV.", "r²SCAN+rVV10": -2.56, "HSE06-D3(BJ)": -2.54, "rev-vdW-DF2": -2.23, "RPBE": -1.04, "ωB97M-V": -2.71}, {"member": "bare hexagonal La₂O₃(0001)", "note": "[La with 1 acac, 1 H] + Hacac → [La with 2 acac, 2 H]. acac is acetylacetonate. Its own record lists a doubt.", "r²SCAN+rVV10": -2.27, "HSE06-D3(BJ)": -2.37, "rev-vdW-DF2": -1.94, "RPBE": -0.63, "ωB97M-V": -2.46}, {"member": "bare monoclinic HfO₂(-111)", "note": "[Hf with 1 acac, 1 H] + Hacac → [Hf with 2 acac, 2 H]. With 2 acac, 1 of the surface's own O has changed site. That state's energy includes this, on which the methods can differ much. acac is acetylacetonate. By a learned potential, the surface with 2 acac on its Hf atom and 2 H on its O atoms is metastable by about 0.2 eV. Its own record lists a doubt.", "r²SCAN+rVV10": -2.3, "HSE06-D3(BJ)": -2.31, "rev-vdW-DF2": -1.9, "ωB97M-V": -2.45}, {"member": "bare monoclinic ZrO₂(-111)", "note": "[Zr with 1 acac, 1 H] + Hacac → [Zr with 2 acac, 2 H]. With 2 acac, 1 of the surface's own O has changed site. That state's energy includes this, on which the methods can differ much. acac is acetylacetonate. By a learned potential, the surface with 2 acac on its Zr atom and 2 H on its O atoms is metastable by about 0.4 eV. Its own record lists a doubt.", "r²SCAN+rVV10": -2.16, "HSE06-D3(BJ)": -2.27, "rev-vdW-DF2": -1.82, "ωB97M-V": -2.33}, {"member": "bare rutile GeO₂(110)", "note": "[Ge with 1 acac, 1 H] + Hacac → [Ge with 2 acac, 2 H]. With 2 acac, the Ge atom has moved 4.5 Å from its site, and is already partly removed. acac is acetylacetonate. By a learned potential, the surface with 2 acac on its Ge atom and 2 H on its O atoms is metastable by about 2.0 eV. Its own record lists a doubt.", "r²SCAN+rVV10": 0.1, "rev-vdW-DF2": 0.08, "RPBE": 1.18, "ωB97M-V": 0.03}, {"member": "bare rutile SnO₂(110)", "note": "[Sn with 1 acac, 1 H] + Hacac → [Sn with 2 acac, 2 H]. With 2 acac, 1 proton lies under the surface, and no way there was calculated. So that state's energy isn't that of binding on top. acac is acetylacetonate. By a learned potential, the surface with 2 acac on its Sn atom and 2 H on its O atoms is metastable by about 2.6 eV. Its own record lists a doubt.", "HSE06-D3(BJ)": 0.03, "rev-vdW-DF2": -0.15, "RPBE": 1.07}, {"member": "bare rutile TiO₂(110)", "note": "[Ti with 1 acac, 1 H] + Hacac → [Ti with 2 acac, 2 H]. With 2 acac, the Ti atom has moved 5.3 Å from its site, and is already partly removed. acac is acetylacetonate. By a learned potential, the surface with 2 acac on its Ti atom and 2 H on its O atoms is metastable by about 1.3 eV. Its own record lists a doubt.", "r²SCAN+rVV10": -0.66, "HSE06-D3(BJ)": -0.54, "rev-vdW-DF2": -0.48, "RPBE": 0.9, "ωB97M-V": -0.73}, {"member": "bare wurtzite ZnO(10-10)", "note": "[Zn with 1 acac, 1 H] + Hacac → [Zn with 2 acac, 2 H]. With 2 acac, the Zn atom has moved 4.4 Å from its site, and is already partly removed. acac is acetylacetonate. By a learned potential, the surface with 2 acac on its Zn atom and 2 H on its O atoms is metastable by about 0.7 eV. Its own record lists a doubt.", "r²SCAN+rVV10": -1.7, "HSE06-D3(BJ)": -1.67, "rev-vdW-DF2": -1.35, "RPBE": -0.12, "ωB97M-V": -1.83}, {"member": "bare α-Al₂O₃(0001)", "note": "[Al with 1 acac, 1 H] + Hacac → [Al with 2 acac, 2 H]. With 2 acac, the Al atom has moved 2.8 Å from its site. acac is acetylacetonate.", "r²SCAN+rVV10": -2.58, "HSE06-D3(BJ)": -2.64, "rev-vdW-DF2": -2.3, "RPBE": -1.02, "ωB97M-V": -2.68}, {"member": "bare α-Fe₂O₃(01-12)", "note": "[Fe with 1 acac, 1 H] + Hacac → [Fe with 2 acac, 2 H]. With 2 acac, the Fe atom has moved 2.1 Å from its site, and is already partly removed. acac is acetylacetonate. By a learned potential, the surface with 2 acac on its Fe atom and 2 H on its O atoms is metastable by about 0.8 eV. HSE06-D3(BJ) is less sure here.", "r²SCAN+rVV10": -1.18, "HSE06-D3(BJ)": -1.21, "rev-vdW-DF2": -0.64, "RPBE": 0.36, "ωB97M-V": -1.53}, {"member": "bare β-Ga₂O₃(010)", "note": "[Ga with 1 acac, 1 H] + Hacac → [Ga with 2 acac, 2 H]. With 1 acac, 1 of the surface's own O has changed site. That state's energy includes this, on which the methods can differ much. With 2 acac, 1 of the surface's own O has changed site. That state's energy includes this, on which the methods can differ much. With 2 acac, the Ga atom has moved 3.5 Å from its site, and is already partly removed. acac is acetylacetonate. The whole face can rebuild to a lower form. Its own record lists a doubt.", "r²SCAN+rVV10": -2.38, "HSE06-D3(BJ)": -2.23, "rev-vdW-DF2": -2.02, "RPBE": -1.06, "ωB97M-V": -2.42}]}, {"quantity": "the energy for the atom to leave with its ligands, in eV", "methods_and_checks": ["A model of a step in thermal atomic layer etching. Materials and reagents are varied systematically, so this pair needn't be a known or workable etch. Each value is the energy of its equation's right side less the left, so a large positive one is a very unfavourable step. What isn't in square brackets is a gas. Each gas is the one written molecule, though some would condense or form dimers, as those of Al and Ga do strongly. Plane-wave PAW DFT, with no zero-point terms. Learned potentials proposed the structures, r²SCAN+rVV10 converged them, and any other method is a single point on those. RPBE has no dispersion term, so can put a state that dispersion binds, as it does a large adsorbed molecule, far too high. This sort missed our check against whether acetylacetone etches oxide powders continuously, a little or not at all, which tests only an order. Over 9 cases, the energy of an atom's whole removal from one flat face in r²SCAN+rVV10 put 7 of 20 like pairs (35%) in the measured order, where the mark was 75% and chance gives 50%. So these energies alone don't tell which oxides an acid etches. No other acid was tested. Split afterwards, 4 of 6 pairs of one valence were right, but only 3 of the other 14. The likely reason is that these energies lack the entropy of the gas that is used up, and so favour a metal that takes more ligands. With two or more ligands on the atom, one search alone can miss a far lower form. "], "members": [{"member": "bare CaO(100)", "note": "[Ca with 2 acac, 2 H] → [vacancy, 2 H] + Ca(acac)₂.", "r²SCAN+rVV10": 3.87, "HSE06-D3(BJ)": 4.29, "rev-vdW-DF2": 3.35, "RPBE": 1.14, "ωB97M-V": 3.97}, {"member": "bare CoO(100)", "note": "[Co with 2 acac, 2 H] → [vacancy, 2 H] + Co(acac)₂. With 2 acac, a form with a ligand on a neighbouring atom may lie lower. In r²SCAN+rVV10 another spin of Co(acac)₂ lies within 0.3 eV, which the other methods didn't calculate and may prefer. HSE06-D3(BJ) and rev-vdW-DF2 are less sure here. Its own record lists a doubt.", "r²SCAN+rVV10": 2.69, "HSE06-D3(BJ)": 2.57, "rev-vdW-DF2": 1.85, "RPBE": -0.99}, {"member": "bare CuO(111)", "note": "[Cu with 2 acac, 2 H] → [vacancy, 2 H] + Cu(acac)₂. With 2 acac, 1 of the surface's own O has changed site. That state's energy includes this, on which the methods can differ much. By a learned potential, the surface with 2 acac on its Cu atom and 2 H on its O atoms is metastable by about 0.3 eV. RPBE and rev-vdW-DF2 are less sure here. Its own record lists a doubt.", "r²SCAN+rVV10": 2.9, "HSE06-D3(BJ)": 2.61, "rev-vdW-DF2": 1.92}, {"member": "bare MgO(100)", "note": "[Mg with 2 acac, 2 H] → [vacancy, 2 H] + Mg(acac)₂. With 2 acac, the Mg atom has moved 2.9 Å from its site, and is already partly removed. By a learned potential, the surface with 2 acac on its Mg atom and 2 H on its O atoms is metastable by about 0.2 eV.", "r²SCAN+rVV10": 2.73, "HSE06-D3(BJ)": 3.17, "rev-vdW-DF2": 2.23, "RPBE": 0.2, "ωB97M-V": 2.77}, {"member": "bare MnO(100)", "note": "[Mn with 2 acac, 2 H] → [vacancy, 2 H] + Mn(acac)₂. With 2 acac, the Mn atom has moved 3.0 Å from its site, and is already partly removed. HSE06-D3(BJ) is less sure here. Its own record lists a doubt.", "r²SCAN+rVV10": 2.85, "HSE06-D3(BJ)": 3.2, "rev-vdW-DF2": 2.21}, {"member": "bare NiO(100)", "note": "[Ni with 2 acac, 2 H] → [vacancy, 2 H] + Ni(acac)₂. With 2 acac, the Ni atom has moved 2.9 Å from its site, and is already partly removed. In r²SCAN+rVV10 another spin of Ni(acac)₂ lies within 0.3 eV, which the other methods didn't calculate and may prefer. The Ni ion's spin changes, on which methods differ much. HSE06-D3(BJ) is less sure here.", "r²SCAN+rVV10": 2.97, "HSE06-D3(BJ)": 3.07, "rev-vdW-DF2": 1.64, "RPBE": -0.83, "ωB97M-V": 3.15}, {"member": "bare wurtzite ZnO(10-10)", "note": "[Zn with 2 acac, 2 H] → [vacancy, 2 H] + Zn(acac)₂. With 2 acac, the Zn atom has moved 4.4 Å from its site, and is already partly removed. By a learned potential, the surface with 2 acac on its Zn atom and 2 H on its O atoms is metastable by about 0.7 eV. Its own record lists a doubt.", "r²SCAN+rVV10": 3.21, "HSE06-D3(BJ)": 3.19, "rev-vdW-DF2": 2.6, "RPBE": 0.29, "ωB97M-V": 3.3}]}, {"quantity": "the energy of the whole removal from this site, in eV", "methods_and_checks": ["A model of a step in thermal atomic layer etching. Materials and reagents are varied systematically, so this pair needn't be a known or workable etch. Each value is the energy of its equation's right side less the left, so a large positive one is a very unfavourable step. What isn't in square brackets is a gas. Each gas is the one written molecule, though some would condense or form dimers, as those of Al and Ga do strongly. Plane-wave PAW DFT, with no zero-point terms. Learned potentials proposed the structures, r²SCAN+rVV10 converged them, and any other method is a single point on those. RPBE has no dispersion term, so can put a state that dispersion binds, as it does a large adsorbed molecule, far too high. This sort missed our check against whether acetylacetone etches oxide powders continuously, a little or not at all, which tests only an order. Over 9 cases, the energy of an atom's whole removal from one flat face in r²SCAN+rVV10 put 7 of 20 like pairs (35%) in the measured order, where the mark was 75% and chance gives 50%. So these energies alone don't tell which oxides an acid etches. No other acid was tested. Split afterwards, 4 of 6 pairs of one valence were right, but only 3 of the other 14. The likely reason is that these energies lack the entropy of the gas that is used up, and so favour a metal that takes more ligands. With two or more ligands on the atom, one search alone can miss a far lower form. "], "members": [{"member": "bare CaO(100)", "note": "[surface] + 2 Hacac → [vacancy, 2 H] + Ca(acac)₂.", "r²SCAN+rVV10": -0.53, "HSE06-D3(BJ)": -0.32, "rev-vdW-DF2": -0.45, "RPBE": -0.82, "ωB97M-V": -0.56}, {"member": "bare CoO(100)", "note": "[surface] + 2 Hacac → [vacancy, 2 H] + Co(acac)₂. In r²SCAN+rVV10 another spin of Co(acac)₂ lies within 0.3 eV, which the other methods didn't calculate and may prefer. HSE06-D3(BJ) and rev-vdW-DF2 are less sure here. Its own record lists a doubt.", "r²SCAN+rVV10": -0.48, "HSE06-D3(BJ)": -0.17, "rev-vdW-DF2": -0.89, "RPBE": -0.74}, {"member": "bare CuO(111)", "note": "[surface] + 2 Hacac → [vacancy, 2 H] + Cu(acac)₂. RPBE and rev-vdW-DF2 are less sure here. Its own record lists a doubt.", "r²SCAN+rVV10": -0.81, "HSE06-D3(BJ)": -0.89}, {"member": "bare MgO(100)", "note": "[surface] + 2 Hacac → [vacancy, 2 H] + Mg(acac)₂.", "r²SCAN+rVV10": -0.11, "rev-vdW-DF2": -0.03, "RPBE": -0.06, "ωB97M-V": -0.14}, {"member": "bare MnO(100)", "note": "[surface] + 2 Hacac → [vacancy, 2 H] + Mn(acac)₂. HSE06-D3(BJ) is less sure here. Its own record lists a doubt.", "HSE06-D3(BJ)": 0.07, "rev-vdW-DF2": -0.42, "RPBE": -0.44, "ωB97M-V": 0.11}, {"member": "bare NiO(100)", "note": "[surface] + 2 Hacac → [vacancy, 2 H] + Ni(acac)₂. In r²SCAN+rVV10 another spin of Ni(acac)₂ lies within 0.3 eV, which the other methods didn't calculate and may prefer. The Ni ion's spin changes, on which methods differ much. HSE06-D3(BJ) is less sure here.", "r²SCAN+rVV10": -0.03, "HSE06-D3(BJ)": 0.43, "rev-vdW-DF2": -0.7, "RPBE": -0.39, "ωB97M-V": 0.33}, {"member": "bare wurtzite ZnO(10-10)", "note": "[surface] + 2 Hacac → [vacancy, 2 H] + Zn(acac)₂. Its own record lists a doubt.", "r²SCAN+rVV10": -0.9, "HSE06-D3(BJ)": -0.82, "rev-vdW-DF2": -0.81, "RPBE": -0.91, "ωB97M-V": -1.04}]}, {"quantity": "the energy of the whole removal from the bulk crystal, in eV", "methods_and_checks": ["A model of a step in thermal atomic layer etching. Materials and reagents are varied systematically, so this pair needn't be a known or workable etch. Each value is the energy of its equation's right side less the left, so a large positive one is a very unfavourable step. What isn't in square brackets is a gas. Each gas is the one written molecule, though some would condense or form dimers, as those of Al and Ga do strongly. Plane-wave PAW DFT, with no zero-point terms. Learned potentials proposed the structures, r²SCAN+rVV10 converged them, and any other method is a single point on those. RPBE has no dispersion term, so can put a state that dispersion binds, as it does a large adsorbed molecule, far too high. This sort missed our check against whether acetylacetone etches oxide powders continuously, a little or not at all, which tests only an order. Over 9 cases, the energy of an atom's whole removal from one flat face in r²SCAN+rVV10 put 7 of 20 like pairs (35%) in the measured order, where the mark was 75% and chance gives 50%. So these energies alone don't tell which oxides an acid etches. No other acid was tested. Split afterwards, 4 of 6 pairs of one valence were right, but only 3 of the other 14. The likely reason is that these energies lack the entropy of the gas that is used up, and so favour a metal that takes more ligands. With two or more ligands on the atom, one search alone can miss a far lower form. "], "members": [{"member": "bare CaO(100)", "note": "[Ca's share of the crystal] + 2 Hacac → Ca(acac)₂ + H₂O. It doesn't depend on the face.", "r²SCAN+rVV10": 0.27, "HSE06-D3(BJ)": 0.4, "rev-vdW-DF2": 0.23, "RPBE": -0.44, "ωB97M-V": 0.16}, {"member": "bare CoO(100)", "note": "[Co's share of the crystal] + 2 Hacac → Co(acac)₂ + H₂O. In r²SCAN+rVV10 another spin of Co(acac)₂ lies within 0.3 eV, which the other methods didn't calculate and may prefer. It doesn't depend on the face. Its own record lists a doubt.", "HSE06-D3(BJ)": 0.12, "rev-vdW-DF2": 0.1, "RPBE": -0.55}, {"member": "bare CuO(111)", "note": "[Cu's share of the crystal] + 2 Hacac → Cu(acac)₂ + H₂O. It doesn't depend on the face. Its own record lists a doubt.", "r²SCAN+rVV10": 0.19, "HSE06-D3(BJ)": 0.19, "rev-vdW-DF2": 0.2, "RPBE": -0.29}, {"member": "bare MgO(100)", "note": "[Mg's share of the crystal] + 2 Hacac → Mg(acac)₂ + H₂O. It doesn't depend on the face.", "r²SCAN+rVV10": 0.34, "HSE06-D3(BJ)": 0.54, "rev-vdW-DF2": 0.23, "RPBE": -0.28}, {"member": "bare MnO(100)", "note": "[Mn's share of the crystal] + 2 Hacac → Mn(acac)₂ + H₂O. It doesn't depend on the face. Its own record lists a doubt.", "r²SCAN+rVV10": 0.42, "rev-vdW-DF2": 0.29, "RPBE": -0.3, "ωB97M-V": 0.37}, {"member": "bare NiO(100)", "note": "[Ni's share of the crystal] + 2 Hacac → Ni(acac)₂ + H₂O. In r²SCAN+rVV10 another spin of Ni(acac)₂ lies within 0.3 eV, which the other methods didn't calculate and may prefer. The Ni ion's spin changes, on which methods differ much. It doesn't depend on the face.", "r²SCAN+rVV10": 0.39, "HSE06-D3(BJ)": 0.63, "rev-vdW-DF2": -0.37, "RPBE": -0.69, "ωB97M-V": 0.58}, {"member": "bare wurtzite ZnO(10-10)", "note": "[Zn's share of the crystal] + 2 Hacac → Zn(acac)₂ + H₂O. It doesn't depend on the face. Its own record lists a doubt.", "r²SCAN+rVV10": 0.34, "HSE06-D3(BJ)": 0.34, "rev-vdW-DF2": 0.29, "RPBE": -0.16}]}]}